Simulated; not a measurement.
{"formula": "YCrMnSi2", "space_group": "I-4m2", "property": "Bader charges", "method": {"name": "r²SCAN, with Bader's analysis of the density", "program": "our DFT code", "known_error": "In our tests on over 100 crystals, our DFT code's and VASP's mean charges of an element differed by 0.01 e in the median, and by about 0.3 e at most, in perchlorates, where our DFT code's match a calculation with all the electrons."}, "notes": ["A Bader charge is not an oxidation state: in a salt it's usually smaller, and in an alloy it also counts how the atoms share the space.", "Our own script averages the atoms' charges, and gives any maximum of the density on a bond between two like atoms of a non-metal or metalloid to those atoms.", "Electrons between the atoms, as in an electride, count as an atom's unless the density has a maximum there.", "The remaining notes are on the crystal's structure and ground state.", "r²SCAN can give a metal moments that are too large, or that the real one lacks, and can choose the wrong order."], "structure": {"cell": {"a": 4.01, "c": 10.495}, "sites": [["Y", "2a", 0, 0, 0], ["Cr", "2c", 0, 0.5, 0.25], ["Mn", "2d", 0, 0.5, 0.75], ["Si", "4e", 0, 0, 0.3865]], "relaxed_in": "r²SCAN", "starting_structure": "a calculated one from the Alexandria database"}, "values": {"mean_charges_e": {"Y": 1.69, "Cr": 0.46, "Mn": 0.26, "Si": -1.21}, "mean_basin_volumes_Å3": {"Y": 15.2, "Cr": 13.3, "Mn": 14.0, "Si": 20.9}}, "ground_state": {"method": "r²SCAN", "program": "our DFT code", "energy_above_hull_meV_per_atom": 0, "magnetic_order": "ferrimagnetic"}, "run_times": {"this_property": ["Our DFT code, r²SCAN single point with Bader charges (5 atoms, 1,125 k-points, spin-polarised): 64 s on 4 vCPUs (Intel Xeon)."]}}